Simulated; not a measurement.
{"formula": "K2LaIO6", "space_group": "Fm-3m", "property": "electric field gradients and quadrupole couplings", "method": {"name": "r²SCAN", "program": "dft", "known_error": "In our tests on 74 crystals, 83 quadrupole couplings of various elements lay typically 10% from the measured ones, and within 25% four times in five, though small ones can be far off."}, "notes": ["The gradients are for atoms at rest. Vzz is the tensor's principal value of largest size. A coupling is the size of eQVzz/h, for the isotope's tabulated quadrupole moment Q (Stone, IAEA, INDC(NDS)-0833, 2021).", "Spin–orbit coupling is left out, which can move the gradients at and beside I. In our tests it moved some heavy elements' by next to nothing, and Bi's in Bi₂Se₃ by over half.", "The remaining notes are on the crystal's structure and ground state.", "The gap in r²SCAN is typically 20 to 30% too narrow, by our tests."], "values": {"sites": {"K": {"Vzz_1e21_V_per_m2": 0.0}, "La": {"Vzz_1e21_V_per_m2": 0.0}, "I": {"Vzz_1e21_V_per_m2": 0.0}, "O": {"Vzz_1e21_V_per_m2": 14.0, "asymmetry": 0.0, "Vzz_axis": "along ⟨100⟩ (towards a neighbouring I)", "isotope": "17O", "quadrupole_coupling_size_MHz": 8.65, "highest_NQR_line_MHz": 2.59}}}, "structure": {"cell": {"a": 8.495}, "sites": [["K", "8c", 0.25, 0.25, 0.25], ["La", "4a", 0, 0, 0], ["I", "4b", 0.5, 0.5, 0.5], ["O", "24e", 0.2783, 0, 0]], "relaxed_in": "r²SCAN", "starting_structure": "a calculated one from the Alexandria database"}, "ground_state": {"method": "r²SCAN", "program": "dft", "energy_above_hull_meV_per_atom": 0, "magnetic_order": "none"}, "notes_on_the_results": {"notes": ["Among the atoms of O, Vzz lies along 3 different directions.", "By Löwdin's projections, O's p orbital along the axis of Vzz holds 1.43 electrons, and the two across it 1.83 each on average. These counts move charge from anions to cations, so they compare only between sites with like neighbours, and to about 0.03 electron. In our tests such counts followed large changes of a gradient, but not always those of about 10%."]}, "run_times": {"this_property": ["r²SCAN single point with electric field gradients (10 atoms, 6×6×6 k-mesh): 11 s on 4 vCPUs (Intel Xeon).", "r²SCAN single point (10 atoms, 6×6×6 k-mesh): 10 s on 4 vCPUs (Intel Xeon).", "Together these used 84 vCPU-seconds."]}}